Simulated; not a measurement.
{"subject": "Segregation of Zn to the coincidence interface of Mo(110) with N-terminated TiN(111)", "series": ["Guests at the coincidence interface of Mo(110) with N-terminated TiN(111), in which the guest changes", "Zn at the interfaces of Mo (bcc), in which the other material or the faces that meet changes"], "method": "Plane-wave PAW r²SCAN, at a cutoff of 510 eV, with no spin–orbit coupling, zero-point energy or entropy. The periodic cell has 174 sites and one guest for every 0.98 nm² of the interface, 7.7 Å from its images. Its size is fixed, and its second interface, whose atoms are held, is 12.5 Å away across the Mo. The learned potential PET-MAD proposed forms at the interface from 42 starts. r²SCAN relaxed 7 of those forms, mostly the likeliest to be lowest. The perfect crystal, in a cell of 128 sites, was searched likewise. The starts had the guest both on sites and in holes, and an atom that it replaces goes to the perfect crystal. A guest beside a vacancy wasn't tried, and a large one may lie lower there. Nor was it tried on the sites of the TiN or inside that, where it may lie lower. Relaxations ran to 0.015 eV/Å, looser than the program's default, on 4 k-points with a Gaussian smearing of 0.25 eV. Each energy is a single point on 27 k-points, at a smearing of 0.15 eV, with a search for lower electronic states, extrapolated to no smearing. In those the program solves a few k-points and interpolates to the rest, which isn't its default, and the search's trials take a coarser mesh. The other cells' meshes are about as dense. The other methods are such single points on r²SCAN's lowest structures, scaled to their own volume of Mo: PBEsol (480 eV, lengths × 0.9932) and RPBE (480 eV, lengths × 1.008). Neighbours are an element's atoms up to 1.25 times as far as its nearest. A segregation energy is a form's energy less that of the guest's lowest form in the perfect crystal, so a negative one means that the interface binds it. Whether the guest would dissolve or precipitate isn't tested.", "known_errors": "In our tests on 6 cases at interfaces, twice the area moved the lowest segregation energy by 0.04 eV on average (8% of the mean size, and at most 0.11 eV), and the change in the work of separation by 0.07 eV on average (8% of the mean size, and at most 0.18 eV). Harder searches on other potentials found a form over 0.05 eV lower, in the bulk or at the interface, in none of 20 random cases, and on the faces in 4 of 20. None of those tests had a compound wire or SiO2. ", "lab_check": "Too few measurements could be compared to pass or fail our segregation energies at interfaces. Against the only one, a loosely measured enthalpy at Al's interface with Al₂O₃, r²SCAN bound the guest too weakly, by 57% of the measured size.", "clean_interface": {"method": "r²SCAN", "surface_cells_of_wire_and_partner": [14, 13], "angle_between_their_shortest_lattice_vectors_deg": 0.8, "wire_strain_percent": 0, "partner_principal_strains_percent": [0.2, -2.7], "wire_thickness_A": 12.5, "partner_thickness_A": 8.9, "wire_atoms_in_a_full_layer": 14, "wire_atoms_added_at_the_interface": -1, "wires_outer_layers": [{"atoms": 13, "spacing_from_the_partners_first_layer_A": 1.27}], "pairs_across_the_interface": {"Mo-N": {"shortest_A": 2.07, "within_2.7_A": {"pairs_per_nm2": 39.7, "mean_A": 2.13}}, "Mo-Ti": {"shortest_A": 2.92, "within_3.77_A": {"pairs_per_nm2": 39.7, "mean_A": 3.05}}}, "work_of_separation_J_m2": 5.24, "parted_face": "The faces keep the interface's own arrangement or number of atoms, so they aren't both perfect.", "work_of_adhesion_against_a_perfect_face_J_m2": 4.75, "work_of_parting_one_layer_within_the_wire_J_m2": 5.84, "found_by": "learned potentials' searches over translations and the number of the wire's atoms, with the lowest forms relaxed in r²SCAN. The orientation and termination were chosen, and the interface was kept sharp."}, "in_the_perfect_crystal": [{"form": "in place of Mo", "r²SCAN": {"site_without_the_guest": {"neighbours": "14 Mo at a mean 2.91 Å", "Voronoi_volume_A3": 15.6}, "guest_to_neighbours_A": {"Mo": [2.76, 2.76, 2.76, 2.76, 2.76, 2.76, 2.76, 2.76, 3.11, 3.11, 3.11, 3.11, 3.11, 3.11]}, "guest_Voronoi_volume_A3": 15.9, "largest_move_of_the_host_A": 0.04, "guest_Bader_charge_e": -0.14}}], "at_the_interface": [{"form": "in place of Mo, 3.0 Å from the plane", "such_places_per_nm2": 1.02, "r²SCAN": {"site_without_the_guest": {"neighbours": "13 Mo at a mean 2.92 Å", "Voronoi_volume_A3": 16.2}, "guest_to_neighbours_A": {"Mo": [2.68, 2.7, 2.71, 2.73, 2.75, 2.81, 2.81, 2.95, 3.06, 3.09, 3.09, 3.12, 3.29]}, "guest_Voronoi_volume_A3": 16.3, "largest_move_of_the_host_A": 0.1, "guest_Bader_charge_e": -0.2, "segregation_energy_eV": -0.3}}, {"form": "in place of Mo, 3.0 Å from the plane", "such_places_per_nm2": 1.02, "r²SCAN": {"site_without_the_guest": {"neighbours": "13 Mo at a mean 2.91 Å", "Voronoi_volume_A3": 16.1}, "guest_to_neighbours_A": {"Mo": [2.67, 2.69, 2.71, 2.74, 2.74, 2.81, 2.82, 3.0, 3.01, 3.06, 3.07, 3.13, 3.29]}, "guest_Voronoi_volume_A3": 16.2, "largest_move_of_the_host_A": 0.11, "guest_Bader_charge_e": -0.2, "segregation_energy_eV": -0.27}}, {"form": "in place of Mo, 3.0 Å from the plane", "such_places_per_nm2": 1.02, "r²SCAN": {"site_without_the_guest": {"neighbours": "13 Mo at a mean 2.89 Å and 3 N at a mean 4.22 Å", "Voronoi_volume_A3": 15.9}, "guest_to_neighbours_A": {"Mo": [2.72, 2.72, 2.74, 2.77, 2.77, 2.77, 2.82, 2.87, 2.91, 3.02, 3.1, 3.12, 3.15], "N": [3.59, 4.46, 4.49]}, "guest_Voronoi_volume_A3": 16.0, "largest_move_of_the_host_A": 0.08, "guest_Bader_charge_e": -0.21, "segregation_energy_eV": -0.22}}, {"form": "in place of Mo, 3.0 Å from the plane", "such_places_per_nm2": 1.02, "r²SCAN": {"site_without_the_guest": {"neighbours": "13 Mo at a mean 2.90 Å", "Voronoi_volume_A3": 16.0}, "guest_to_neighbours_A": {"Mo": [2.67, 2.69, 2.72, 2.75, 2.76, 2.8, 2.82, 2.93, 3.06, 3.08, 3.11, 3.11, 3.23]}, "guest_Voronoi_volume_A3": 16.2, "largest_move_of_the_host_A": 0.09, "guest_Bader_charge_e": -0.2, "segregation_energy_eV": -0.2}}, {"form": "in place of Mo, 3.0 Å from the plane (the roomiest site)", "such_places_per_nm2": 1.02, "r²SCAN": {"site_without_the_guest": {"neighbours": "12 Mo at a mean 2.89 Å and 3 N at a mean 4.04 Å", "Voronoi_volume_A3": 16.3}, "guest_to_neighbours_A": {"Mo": [2.7, 2.72, 2.73, 2.73, 2.75, 2.8, 2.8, 2.88, 3.08, 3.12, 3.12, 3.22, 3.26]}, "guest_Voronoi_volume_A3": 16.4, "largest_move_of_the_host_A": 0.16, "guest_Bader_charge_e": -0.18, "segregation_energy_eV": -0.19}}, {"form": "in place of Mo, 2.9 Å from the plane", "such_places_per_nm2": 1.02, "r²SCAN": {"site_without_the_guest": {"neighbours": "13 Mo at a mean 2.91 Å", "Voronoi_volume_A3": 16.0}, "guest_to_neighbours_A": {"Mo": [2.69, 2.7, 2.74, 2.77, 2.79, 2.79, 2.8, 2.87, 3.04, 3.1, 3.1, 3.13, 3.24]}, "guest_Voronoi_volume_A3": 16.2, "largest_move_of_the_host_A": 0.07, "guest_Bader_charge_e": -0.19, "segregation_energy_eV": -0.15}}, {"form": "in place of Mo, 0.6 Å from the plane (the tightest site)", "such_places_per_nm2": 1.02, "r²SCAN": {"site_without_the_guest": {"neighbours": "3 N at a mean 2.13 Å and 10 Mo at a mean 2.96 Å", "Voronoi_volume_A3": 13.3}, "guest_to_neighbours_A": {"N": [2.3, 2.33, 2.38], "Mo": [2.61, 2.62, 2.88, 2.89, 2.9, 2.96, 2.98, 3.01, 3.05, 3.2]}, "guest_Voronoi_volume_A3": 13.9, "largest_move_of_the_host_A": 0.07, "guest_Bader_charge_e": 0.35, "segregation_energy_eV": 0.57}}], "lowest_form": {"segregation_energy_eV": {"r²SCAN": -0.3, "PBEsol": -0.24, "RPBE": -0.25}, "agreement": "The methods agree on the sign. In r²SCAN, PBEsol and RPBE the interface binds the guest. They span 0.06 eV, or 20% of the largest."}, "cohesion": {"method": "The cell is parted between its two materials by 13 Å of vacuum, with a dipole correction, and relaxed. The change in the work of separation is the guest's energy on the faces less that in its lowest form at the interface (Rice and Wang's measure), so a positive one strengthens it and a negative one embrittles it. This is ideal brittle parting, with no plasticity, and it matters only as far as the guest gathers there. r²SCAN relaxed 5 of the potential's forms on the faces. Some places that would also draw an added Mo atom out of the perfect crystal aren't counted for an added guest. The two materials stay joined at the cell's second interface.", "lab_check": "This sort missed its lab check, of the sign of a guest's effect on adhesion. With the guest in the lowest form that counted on either face, r²SCAN (in some cases r²SCAN+rVV10) had the right sign in 12 of 13 cases where it lowers a measured adhesion, and in 6 of 11 where it raises one (3 of 11 before we found values on oxides' faces unsound, and stopped counting them). With the guest kept on the wire's face those were 9 of 13 and 9 of 11. Most of the measurements are loose, and a bare face can be far more reactive than a real one.", "doubts": ["Some of these results are doubtful; see the notes after them."], "with_the_guest_on_the_face_of_the_wire": {"form": "in place of Mo, in the outermost plane of the face of Mo", "r²SCAN": {"site_without_the_guest": {"neighbours": "8 Mo at a mean 2.81 Å"}, "guest_to_neighbours_A": {"Mo": [2.65, 2.75, 2.75, 2.8, 2.81, 3.01, 3.04, 3.13]}, "largest_move_of_the_host_A": 0.16, "guest_Bader_charge_e": -0.28, "change_in_work_function_eV": -0.04, "segregation_energy_eV": -1.58}, "change_in_work_of_separation_eV_per_guest": {"r²SCAN": -1.28, "PBEsol": -1.25, "RPBE": -1.28}}, "with_the_guest_on_the_face_of_the_other_material": {"form": "added, 1.0 Å beyond the outermost plane of the face of TiN", "r²SCAN": {"guest_to_neighbours_A": {"N": [1.97, 1.97, 1.98], "Ti": [2.69, 2.7, 2.72]}, "largest_move_of_the_host_A": 0.16, "guest_Bader_charge_e": 1.19, "change_in_work_function_eV": -1.55}}, "notes_on_the_results": {"doubts": ["So its faces are metastable, and the value of a guest that disturbs them is unsure by up to about 1.4 eV."]}}, "structure": {"about": "The lowest form at the interface, relaxed in r²SCAN, in Å, from the guest outwards. The interface is normal to z.", "cell": [[7.276, 2.573, 0.0], [-1.819, 12.863, 0.0], [-0.276, -3.55, 21.373]], "atoms": "Zn 0.00 0.00 0.00; Mo -0.34 1.32 2.31; Mo -0.90 -1.21 -2.24; Mo 0.93 -2.55 0.01; Mo -2.73 0.11 0.00; Mo 2.74 0.08 -0.01; Mo 0.96 1.41 -2.23; Mo -0.80 2.70 0.02; Mo 1.41 -1.24 2.27; Mo 1.81 -1.18 -2.17; Mo -1.58 -1.29 2.32; Mo -1.84 -2.49 0.01; Mo -1.73 1.38 -2.21; Mo 1.91 2.68 0.01; N 1.18 0.48 3.57; Mo 2.70 1.24 2.35; N -1.79 0.48 3.58; N -0.12 -2.12 3.55; Mo -3.30 1.25 2.33; Mo 0.04 -3.78 -2.20; Mo 3.64 -2.50 0.04; Mo 0.03 0.11 -4.44; Mo -3.52 2.72 -0.02; Mo -0.08 -3.88 2.30; Mo 3.68 1.39 -2.22; Mo 0.07 3.97 -2.22; Mo 1.01 3.81 2.36; N -0.45 3.01 3.61; Ti -0.27 -0.39 4.80; Mo -1.97 3.82 2.33; N 2.78 -2.13 3.56; Mo -2.69 -3.77 -2.21; Mo 0.96 -2.47 -4.40; N -3.08 -2.11 3.56; Mo -0.88 -5.08 0.05; Mo 2.78 -3.77 -2.21; Mo -2.70 0.11 -4.45; Mo 2.77 0.11 -4.42; Mo -2.66 3.96 -2.22; Mo -0.85 2.68 -4.47; Mo 2.82 -3.89 2.31; Mo 2.79 3.97 -2.23; N 2.52 3.04 3.61; Mo -1.78 -2.47 -4.41; Mo 1.03 5.27 0.01; Mo -2.96 -3.87 2.29; Mo 1.89 -5.07 0.04; Ti 1.09 2.18 4.84; Ti 2.68 -0.40 4.79; Mo 1.86 2.68 -4.46; Mo -1.71 5.27 0.01; Ti -1.86 2.16 4.86; N -3.40 3.00 3.62; Ti 1.28 -3.00 4.81; Ti -3.24 -0.38 4.83; Ti -1.65 -2.99 4.79; N 1.34 -4.74 3.60; N -1.56 -4.74 3.59; N -0.35 1.30 6.03; Mo 3.69 -2.47 -4.38; N 1.22 -1.28 5.99; Mo -3.56 2.67 -4.46; N -1.72 -1.28 5.99; N 2.60 1.30 6.00; N 0.96 5.56 3.63; Mo -0.84 -5.05 -4.40; Mo -0.85 -1.18 -6.64; Ti -0.46 4.71 4.90; Mo 0.99 1.38 -6.69; Mo -1.76 -6.34 -2.20; Mo 1.89 -1.16 -6.58; Mo -0.84 6.52 -2.21; Mo 0.99 5.25 -4.46; Mo 1.89 -5.05 -4.41; Mo 1.31 -6.48 2.32; N -3.30 1.30 6.06; Mo -1.58 -6.48 2.31; Mo -1.73 1.38 -6.72; Mo -1.73 5.25 -4.44; Mo 1.89 6.53 -2.22; N -0.18 -3.86 6.03; Mo 2.39 6.38 2.32; Ti 2.47 4.73 4.88; N 1.03 3.87 6.08; N 4.24 -4.76 3.61; Ti 1.16 0.43 7.25; Ti -0.14 -5.59 4.87; N -1.91 3.86 6.09; Ti -1.80 0.42 7.26; Ti -0.23 -2.15 7.25; Ti -3.38 4.71 4.89; Mo 0.07 -3.76 -6.59; N 2.75 -3.87 6.05; Mo 3.71 1.37 -6.67; N -3.12 -3.86 6.00; Mo 0.06 3.99 -6.75; Ti -0.42 2.99 7.31; Ti 2.78 -5.58 4.88; Ti -3.07 -5.59 4.84; Ti 2.69 -2.15 7.27; Mo -2.66 -3.74 -6.61; Mo -2.63 -7.62 0.03; Mo 2.80 -3.77 -6.61; N -0.14 -7.32 3.62; Ti -3.17 -2.14 7.25; Mo -2.66 3.99 -6.72; Ti 2.53 2.99 7.28; Mo 2.81 3.97 -6.76; N -0.30 -0.42 8.46; Ti -3.35 2.99 7.35; Ti 1.29 -4.73 7.32; N 1.08 2.14 8.51; Ti -1.65 -4.73 7.29; N 2.64 -0.42 8.45; N 1.33 -6.44 6.09; Mo 0.02 0.01 -8.97; N -1.60 -6.44 6.07; N -1.86 2.14 8.56; N 1.23 -2.99 8.49; Mo 1.07 -2.36 -8.72; N -3.25 -0.43 8.48; N -1.70 -2.99 8.46; N 2.43 6.43 6.09; Mo -0.85 2.63 -8.85; Ti 0.98 5.57 7.37; Mo 2.84 0.02 -8.93; Mo -2.74 -0.04 -8.98; Mo -1.60 -2.57 -8.90; Mo 2.81 7.81 -4.43; Mo -0.82 6.55 -6.70; Mo 1.83 2.62 -8.91; Mo 1.89 6.57 -6.70; Ti -0.36 1.26 9.72; Ti 1.18 -1.24 9.66; N -0.46 4.71 8.62; Mo 3.70 -2.47 -8.81; Mo -3.52 2.63 -8.87; Ti -1.74 -1.27 9.69; Mo -3.57 6.53 -6.62; N 2.48 4.70 8.58; Ti 2.60 1.27 9.72; Mo -0.92 -5.13 -8.79; N -0.16 -5.58 8.58; Ti -3.29 1.25 9.76; Ti -0.13 -7.30 7.38; Ti -0.24 -3.80 9.68; N 1.44 -0.98 -10.31; N -1.42 -1.01 -10.35; Ti 1.04 3.84 9.78; Mo 1.13 5.37 -9.03; N 0.03 1.48 -10.46; Mo -1.58 5.34 -9.05; N 2.76 -5.58 8.61; N -3.11 -5.57 8.52; Ti -1.91 3.88 9.85; Ti 2.68 -3.82 9.72; Ti -3.05 -7.30 7.34; N 0.03 -3.65 -10.16; Ti -3.17 -3.81 9.65; N 2.98 1.56 -10.36; N -2.93 1.41 -10.52; N 4.31 -0.98 -10.27; N -1.55 3.86 -10.48; N 1.38 3.92 -10.52; N 3.22 -3.88 -10.29; Ti -1.65 -6.41 9.77; Ti 1.29 -6.43 9.88; N -1.58 -8.16 8.61; Mo -0.03 7.99 -9.02; N -0.15 6.41 -10.38; Mo 2.86 7.92 -9.00; N 2.75 6.38 -10.36; Ti 4.25 -6.42 9.83; N -3.01 6.37 -10.33"}, "run_times": ["relaxations with the learned potential PET-MAD, which propose the guest's sites, 3 runs (128 to 174 atoms): 49 to 267 s each on 16 vCPUs (AMD EPYC, Intel Xeon).", "r²SCAN relaxation, 13 runs (128 to 174 atoms): 151 to 1,125 s each on 8 vCPUs (AMD EPYC, Intel Xeon).", "r²SCAN single point, with a search for lower electronic states, in the DFT code, 2 runs (128 to 174 atoms): 35 to 81 s each on one H200.", "r²SCAN single point, with a search for lower electronic states, in the DFT code, 9 runs (128 to 174 atoms): 738 to 2,786 s each on 16 vCPUs (AMD EPYC, AMD EPYC 9755, Intel Xeon).", "PBEsol stresses of the perfect crystal, for its lattice, in the DFT code (1 atoms): 5 s on 16 vCPUs (AMD EPYC).", "PBEsol single point, with a search for lower electronic states, in the DFT code, 4 runs (128 to 175 atoms): 28 to 45 s each on one H100.", "PBEsol single point, with a search for lower electronic states, in the DFT code, 2 runs (128 to 174 atoms): 269 to 631 s each on 16 vCPUs (AMD EPYC).", "RPBE stresses of the perfect crystal, for its lattice, in the DFT code (1 atoms): 4 s on 16 vCPUs (AMD EPYC).", "RPBE single point, with a search for lower electronic states, in the DFT code, 4 runs (128 to 175 atoms): 25 to 44 s each on one H100.", "RPBE single point, with a search for lower electronic states, in the DFT code, 2 runs (128 to 174 atoms): 164 to 514 s each on 16 vCPUs (AMD EPYC).", "PBEsol single point, with a search for lower electronic states, in the DFT code, 2 runs (174 atoms): 30 to 34 s each on one H200.", "RPBE single point, with a search for lower electronic states, in the DFT code, 2 runs (174 atoms): 33 to 40 s each on one H200.", "r²SCAN relaxation (174 atoms): 18 s on one H200.", "r²SCAN relaxation, 4 runs (174 to 175 atoms): 490 to 2,197 s each on 16 vCPUs (AMD EPYC, Intel Xeon).", "r²SCAN relaxation, 3 runs (174 to 175 atoms): 26 to 30 s each on one H100.", "r²SCAN single point, with a search for lower electronic states, in the DFT code, 3 runs (174 to 175 atoms): 92 to 102 s each on one H100."]}